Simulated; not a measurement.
{"formula": "ZnGa2Se4", "space_group": "P-42m", "property": "point defect", "of": {"defect": "Al on Zn's site"}, "method": {"name": "r²SCAN supercell at one k-point, searched from several starting structures in PBEsol, corrected for its size, and set against HSE06's band edges", "program": "VASP 6.6.1, with our DFT code for the band edges and the permittivity, and pydefect 0.10.1 for the correction"}, "notes": ["Charges from +1 to −1 were calculated, in a supercell of 56 atoms whose images lie 11.3 Å apart. There, at one mean-value k-point, away from Γ, VASP relaxed nine defect structures with PBEsol, and then, with r²SCAN, the best at each charge that the defect held. A relaxation stops, often at its first step in the second functional, once it is predicted to gain under 4 meV more in the first or 8 meV in the second, and that gain is counted. One that runs out of steps may have up to 50 meV left. The size correction (after Kumagai and Oba) uses a static permittivity of 9.9 to 10.2 by axis.", "Only the nearest neighbours are listed, so longer bonds may be left out.", "The remaining notes are on the crystal's structure and ground state.", "The gap in r²SCAN is typically 20 to 30% too narrow, by our tests."], "caution": "Some of these results are doubtful; see the notes after them.", "values": {"host_band_gap_eV": 2.17, "stable_charges": [1, 0], "transition_levels": [{"charges": "+1/0", "above_valence_band_eV": 2.15, "below_conduction_band_eV": 0.02, "kind": "shallow donor"}], "formation_energy_with_fermi_level_at_valence_band_top_eV": {"+1": -1.21, "0": 0.94}, "formation_energy_with_fermi_level_in_mid_gap_eV": -0.13, "growth_for_these_energies": {"favours_the_defect": "most", "chemical_potentials_from_elements_at_0_K_eV": {"Al": -1.46, "Zn": -1.07}, "in_equilibrium_with": ["solid Ga₇Se₁₀ (structure by analogy)", "solid GaSe from the Materials Project", "solid ZnGaAlSe₄ from OQMD"]}}, "structure": {"cell": {"a": 5.463, "c": 5.635}, "sites": [["Zn", "1a", 0, 0, 0], ["Ga", "2f", 0.5, 0, 0.5], ["Se", "4n", 0.2659, 0.2659, 0.2394]], "relaxed_in": "r²SCAN", "starting_structure": "a calculated one from the Alexandria database"}, "ground_state": {"method": "r²SCAN", "program": "our DFT code", "energy_above_hull_meV_per_atom": 9, "magnetic_order": "none"}, "notes_on_the_results": {"notes": ["Aligned by the mean electrostatic potential, HSE06's valence-band top lies 0.29 eV below r²SCAN's, and its conduction-band bottom 0.22 eV above r²SCAN's, whose gap is 1.67 eV with the supercell's settings. Unless it is said below, a deep level stays put while those edges move, so its depth changes by that edge's shift.", "The level (+1/0) is shallow: no deeper state of its electron was found by a search that began in PBEsol, and a hydrogen-like model with a calculated band mass of 0.17 free-electron masses binds it by roughly 0.023 eV.", "At a charge of +1, it has 4 Se at 2.43 Å, where Zn had 4 Se at 2.46 Å.", "At a charge of −1 the extra electrons spread widely from each of the search's usual starting structures that settled in PBEsol, whose conduction band lies too low. So three distorted starting structures were relaxed again at a k-point where that band lies 0.40 eV higher. The lowest structure that kept those electrons localised gave no such state back at the usual k-point, with its atoms held. A DX centre isn't ruled out.", "With the Fermi level less than 1.21 eV above the valence-band top its energy is below zero, so it would form until it had pushed the Fermi level back.", "The remaining notes are on the crystal's structure and ground state.", "The crystal lies 9 meV per atom above another structure of this formula, one from the Materials Project in space group I-4."], "on_the_method": {"known_error": "Twenty donors' levels were 0.15 eV from measured ones on average, but the seven deeper than 0.1 eV were 0.4 off and the worst 1.4; formation energies were 0.5 eV off for Schottky and Frenkel pairs, nearly all in halides, and a like calculation of neutral oxygen vacancies was 0.8 eV off."}}, "run_times": {"this_property": ["Our DFT code, r²SCAN single point (7 atoms, 54 k-points): 7 s on 4 vCPUs (Intel Xeon).", "Our DFT code, HSE06 single point with band energies, 2 runs (7 atoms, 54 k-points, bands at 1 k-point): 20 to 42 s each on 16 vCPUs.", "Our DFT code, r²SCAN single point with band energies (7 atoms, 108 k-points, bands at 4 k-points): 8 s on 4 vCPUs (Intel Xeon).", "Our DFT code, r²SCAN DFPT Γ-point phonons, permittivity and Born charges with their ground state (7 atoms, 5×5×5 k-mesh, further k-points of its own for the field's response): 29 s on 16 vCPUs (AMD EPYC).", "pydefect, finite-size charge corrections, 9 runs: 2 to 3 s each on 4 vCPUs (AMD EPYC), summing to 19 s.", "Its runs, timed or not, include those on the perfect crystal, and any on an element, but not those behind its hull of competing phases."]}}